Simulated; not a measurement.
{"formula": "CaFeO3", "space_group": "Pnma", "property": "electric field gradients and quadrupole couplings", "method": {"name": "r²SCAN+U (U = 2.5 eV on Fe)", "program": "dft", "known_error": "In our tests on 74 crystals, none a known magnet or with a U, 83 quadrupole couplings lay typically 10% from the measured ones, but small ones can be far off, and in four salts with nearly degenerate d orbitals Fe's Mössbauer splittings were mostly 1.6 to 3 times too large."}, "notes": ["The gradients are for atoms at rest. Vzz is the tensor's principal value of largest size. A coupling is the size of eQVzz/h, for the isotope's tabulated quadrupole moment Q (Stone, IAEA, INDC(NDS)-0833, 2021). A site's number counts its element's sites in the structure's order.", "The gradients are those of the magnetic state, whose order, uneven filling of the orbitals or slight distortion can give a site a gradient or an asymmetry that the structure's symmetry forbids. Where it makes a site's atoms differ, the largest is given. An NQR line leaves out the hyperfine field of that order, which would split it.", "The remaining notes are on the crystal's structure and ground state.", "The measured crystal that matches it was made under high pressure, and may be only metastable at normal pressure.", "r²SCAN+U can choose the wrong magnetic order, or give one to a crystal that really has none."], "caution": "Some of these results are doubtful; see the notes after them.", "values": {"sites": {"Ca": {"Vzz_1e21_V_per_m2": -1.94, "asymmetry": 0.67, "isotope": "43Ca", "quadrupole_coupling_size_MHz": 1.92, "highest_NQR_line_MHz": 0.391}, "Fe": {"Vzz_1e21_V_per_m2": -0.46, "asymmetry": 0.34}, "O1": {"Vzz_1e21_V_per_m2": 11.9, "asymmetry": 0.04, "Vzz_axis": "along b (towards a neighbouring Fe)", "isotope": "17O", "quadrupole_coupling_size_MHz": 7.35, "highest_NQR_line_MHz": 2.2}, "O2": {"Vzz_1e21_V_per_m2": 11.8, "asymmetry": 0.03, "Vzz_axis": "towards a neighbouring Fe", "isotope": "17O", "quadrupole_coupling_size_MHz": 7.33, "highest_NQR_line_MHz": 2.2}}}, "structure": {"cell": {"a": 5.363, "b": 7.522, "c": 5.313}, "sites": [["Ca", "4c", 0.0399, 0.25, 0.4922], ["Fe", "4a", 0, 0, 0], ["O", "4c", 0.4864, 0.25, 0.5696], ["O", "8d", 0.2129, 0.5365, 0.7128]], "relaxed_in": "r²SCAN+U (U = 2.5 eV on Fe)", "starting_structure": "a measured one from the Crystallography Open Database"}, "ground_state": {"method": "r²SCAN+U", "program": "dft", "energy_above_hull_meV_per_atom": 0, "magnetic_order": "ferromagnetic"}, "notes_on_the_results": {"notes": ["By Löwdin's projections, O1's p orbital along the axis of Vzz holds 1.50 electrons, and the two across it 1.76 each on average; O2's p orbital along the axis of Vzz holds 1.50 electrons, and the two across it 1.76 each on average. These counts move charge from anions to cations, so they compare only between sites with like neighbours, and to about 0.03 electron. In our tests such counts followed large changes of a gradient, but not always those of about 10%.", "At Ca and Fe, a coarser mesh of k-points may change the gradient by up to a quarter, or by 0.04 × 10²¹ V/m² where it is small.", "The remaining notes are on the crystal's structure and ground state.", "The electrons with a U may settle in several states, and this is the lowest that a search found in this cell.", "The crystal comes out as a metal with its U, which suits insulators: a U favours moments, and an order of charges or orbitals that would open a gap can be missed."]}, "run_times": {"this_property": ["r²SCAN+U single point with electric field gradients, 2 runs (20 atoms, spin-polarised): 46 s (420 k-points) and 78 s (864 k-points) on 16 vCPUs (AMD EPYC).", "r²SCAN+U single point (20 atoms, 400 k-points, spin-polarised): 57 s on 16 vCPUs (AMD EPYC).", "Together these used 48 vCPU-minutes."]}}